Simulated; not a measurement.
{"step": "CH3CHCHC* → CH2CHCHC* + H*", "face": "hexagonal MoSi₂(10-11)", "about": "Part of a network of reactions for the thermal atomic layer deposition of MoSi2 on itself. The slab was cut from the crystal at rev-vdW-DF2's lattice (a = 4.612, c = 6.600 Å), and is 6.8 Å thick, with its lowest 45% of atoms held and Si outermost. In rev-vdW-DF2 it had the lowest surface energy, by only 0.7%, of 24 endings of 6 low-index faces that aren't polar, each in its smallest cell, at chemical potentials midway between those of the film's equilibria with its two neighbouring solids. In rev-vdW-DF2's tests of this slab with Cl, CO and an adatom, a finer k-mesh than the energies' moved an energy of adsorption by up to 0.02 eV (1.5%), a wider cell (where the site was the same) by 0.02 eV (1.3%), and more held layers by 0.03 eV (2.0%), where the percentages are of those energies' mean size. The solid MoSi2 of a cycle's reactions is the usual form, against which this one's static energy is +0.028 eV an atom in rev-vdW-DF2. The film is taken to be this form of the crystal, though it may grow in another, or be amorphous.", "method": "Plane-wave PAW DFT in our DFT code. rev-vdW-DF2 made the structures and vibrations, from starts that learned potentials proposed, and r²SCAN+rVV10, optB88-vdW and RPBE are single points on those structures. optB88-vdW is close kin to rev-vdW-DF2, so their agreement shows little, and RPBE has no dispersion, so it binds large fragments too weakly. A star marks what is adsorbed. Each fragment is alone in its cell on a clean face, where a film that grows is crowded and rough. Energies are electronic, with no zero-point energy unless they say so. The slab is Mo18Si42, with its lowest 27 atoms held, in a cell of 1.07 nm² by 25 Å, with a dipole correction. Its k-mesh is 2×2 shifted for structures and 3×3 for energies, which are extrapolated from a Gaussian smearing of 0.2 eV. Each energy had a search for lower electronic states. rev-vdW-DF2's also tested for a magnet, and the other methods have spin only where it found one. Wavenumbers are with the slab held still, so by the reduced mass the stretch of a bond to one of its atoms is too low, by up to about half where that atom is much the lighter. Reactants and products are each at their lowest found, and apart, from runs that aren't among those timed here. Atoms count as bonded within 1.22 times the sum of their covalent radii plus 0.1 Å, and hollows of different stacking aren't told apart.", "search": "The learned potential PET-MAD began 18 scans and 40 guesses with the bonds half made, and refined the lowest, which it also tried at 24 other places. Another learned potential climbed from 32 copies of the lowest tops. DFT tried 2 of the lowest paths, and a lower one may exist. Moves between sites and conformers are taken to be faster than the step. One calculator jumped between all these structures, which is the likely cause of any warning on its trajectory's energy.", "known_errors": ["Against 15 barriers of small molecules on Ru, Rh, Ir and NiAl, derived from measurements (three are those of functionals that match molecular beams, one of them RPBE), the mean absolute error was 0.41 eV (46% of the mean size) in rev-vdW-DF2, 0.50 (55%) in r²SCAN+rVV10, 0.35 (39%) in optB88-vdW and 0.16 (18%) in RPBE. On average rev-vdW-DF2 put the 7 from the gas 0.56 eV (77%) too low, the 5 splittings on the surface 0.29 eV (31%) too low and the 3 recombinations 0.28 eV (22%) too high. In rev-vdW-DF2, 29 differences between them of over 0.2 eV (0.87 on average) were 58% off, and 86% had the right sign. So rev-vdW-DF2 missed our pass mark (0.2 eV and 25%, with differences under 50% off and 85% right in sign). RPBE met it. Trends between faces are barely tested. No measured case had a halogen, a precursor or a large ligand, or was on Mo or a silicide.", "A random 162 steps were searched again on PET-MAD alone, about three times as hard and from another seed. In rev-vdW-DF2 its top was over 0.1 eV lower (about 14% of a typical barrier) in 24, and that much higher in 11. Only 10 of the lower ones were converged saddles that lead to the products, and those were at most 0.5 eV lower.", "As a test of the program alone, VASP made r²SCAN+rVV10 single points on the same structures for 1099 steps of smaller fragments without spin. Its barriers differed from our DFT code's by a mean 0.004 eV (0.6% of their mean size), and by at most 0.03."], "outcome": "The top is a saddle that was converged on DFT's forces, with a negative curvature along its mode. DFT relaxations from its two sides gave the structures before and after it. Those could stop at 0.05 eV/Å, so either may be a shelf and no true minimum.", "top_above_the_reactants_eV": {"rev-vdW-DF2": 1.31, "r²SCAN+rVV10": 1.49, "optB88-vdW": 1.27, "RPBE": 1.3, "range": "0.22 eV, 16% of their mean size (0.22 eV without RPBE)"}, "reaction_energy_eV": {"rev-vdW-DF2": 0.04, "r²SCAN+rVV10": -0.04, "optB88-vdW": 0.02, "RPBE": 0.09, "range": "0.13 eV, of values near zero (0.08 eV without RPBE)", "signs": "differ"}, "rates": {"about": "By transition-state theory, at kT/h over the highest in free energy of the top and the two sides, with no tunnelling, diffusion or count of equivalent paths. Where two fragments meet, a constant is per site, and is to be multiplied by both coverages. The adsorbate's atoms vibrate harmonically on a rigid slab, with imaginary modes and those under 50 cm⁻¹ raised to that, which understates the entropy of what is loosely bound.", "°C": [200, 300, 400], "forward": {"rev-vdW-DF2_zero_point_change_to_the_top_eV": -0.17, "rev-vdW-DF2_prefactor_over_the_top_at_300_°C_per_s": "4.8e+12", "log10_rate_constant_per_s": {"rev-vdW-DF2": [0.4, 2.6, 4.1], "r²SCAN+rVV10": [-1.4, 1.1, 2.9], "optB88-vdW": [0.8, 2.9, 4.4], "RPBE": [0.5, 2.7, 4.2], "range": [2.2, 1.8, 1.5], "range_without_RPBE": [2.2, 1.8, 1.5]}}, "backward": {"rev-vdW-DF2_zero_point_change_to_the_top_eV": -0.04, "rev-vdW-DF2_prefactor_over_the_top_at_300_°C_per_s": "8.9e+12", "log10_rate_constant_per_s": {"rev-vdW-DF2": [-0.2, 2.1, 3.8], "r²SCAN+rVV10": [-2.9, -0.1, 1.9], "optB88-vdW": [0.0, 2.3, 3.9], "RPBE": [0.4, 2.6, 4.2], "range": [3.3, 2.7, 2.3], "range_without_RPBE": [2.9, 2.4, 2.0]}}}, "in_rev-vdW-DF2": {"apart": {"CH3CHCHC*": "C to 1 Mo and 3 Si; C to 1 Si", "CH2CHCHC*": "C to 1 Mo and 3 Si; C to 1 Si", "H*": "H to 1 Mo and 1 Si"}, "along_the_path": {"before": {"eV_against_the_top_on_the_structures_mesh": -0.81, "parting_C6–H9_Å": 1.1, "bonded": "C to 1 Mo and 2 Si"}, "top": {"eV_against_the_top_on_the_structures_mesh": 0.0, "parting_C6–H9_Å": 1.43, "bonded": "C to 1 Mo and 2 Si; C to 1 Mo; H to 1 Si"}, "after": {"eV_against_the_top_on_the_structures_mesh": -0.52, "parting_C6–H9_Å": 2.62, "bonded": "C to 1 Mo and 2 Si; C to 1 Mo; H to 1 Si"}}, "at_the_top": {"bonds_to_the_slab_Å": {"C1–Si(s)": [1.89, 1.9], "C1–Mo(s)": [2.29], "C2–Mo(s)": [2.69], "H9–Si(s)": [1.78]}, "own_bonds_Å": {"C1–C2": 1.42, "C2–H3": 1.1, "C2–C4": 1.43, "C4–H5": 1.09, "C4–C6": 1.4, "C6–H7": 1.09, "C6–H8": 1.1}, "bader_charge_e": -1.63, "bader_charges_e": {"C1": -1.51, "C2": -0.07, "H3": 0.04, "C4": -0.01, "H5": 0.03, "C6": -0.08, "H7": 0.04, "H8": 0.04, "H9": -0.13}, "work_function_eV": {"clean": 5.07, "with_it": 4.45}, "d_band_centre_of_the_bonded_atoms_when_clean_eV": -0.1, "largest_move_of_a_slab_atom_Å": 0.37, "wavenumbers_cm-1": "1054i 95 167 196 269 319 395 485 537 562 727 756 838 874 966 1033 1109 1192 1215 1264 1387 1405 1500 2993 3005 3060 3084", "structure_Å": "C1 0.00 0.00 0.61; C2 -1.01 -0.50 1.46; H3 -1.05 -1.59 1.61; C4 -1.84 0.29 2.31; H5 -2.74 -0.19 2.70; C6 -1.64 1.64 2.57; H7 -2.28 2.11 3.33; H8 -0.61 2.02 2.57; H9 -2.00 2.44 1.44; Mo(s) -1.35 -0.42 -1.20; Si(s) 1.13 -1.04 -0.50; Si(s) 0.09 1.75 -0.08; Si(s) -2.09 3.46 -0.01"}}, "run_times": ["a search for a fragment's poses with the learned potential PET-MAD (69 atoms): 416 s on 16 vCPUs (AMD EPYC).", "a search for a step's saddles with the learned potential PET-MAD (69 atoms): 653 s on 16 vCPUs (Intel Xeon).", "rev-vdW-DF2 search for a saddle and its ends in our DFT code, with the learned potential PET-MAD choosing the steps (69 atoms): 822 s on 16 vCPUs (Intel Xeon).", "rev-vdW-DF2 relaxation of a slab in our DFT code (60 atoms): 35 s on 16 vCPUs (Intel Xeon).", "rev-vdW-DF2 single point on a slab in our DFT code, with a search for lower electronic states, 3 runs (60 to 69 atoms): 21 to 419 s each on 16 vCPUs (AMD EPYC, Intel Xeon).", "r²SCAN+rVV10 single point on a slab in our DFT code, with a search for lower electronic states, 2 runs (60 to 69 atoms): 94 to 153 s each on 16 vCPUs (Intel Xeon).", "optB88-vdW single point on a slab in our DFT code, with a search for lower electronic states, 2 runs (60 to 69 atoms): 38 to 70 s each on 16 vCPUs (Intel Xeon).", "RPBE single point on a slab in our DFT code, with a search for lower electronic states, 2 runs (60 to 69 atoms): 33 to 42 s each on 16 vCPUs (AMD EPYC, Intel Xeon).", "searches for saddles and their ends with a learned potential, and not DFT (69 atoms): 28 s on one shared H100.", "rev-vdW-DF2 force constants of an adsorbate by finite differences in our DFT code, 2 runs (69 atoms): 409 to 736 s each on 16 vCPUs (AMD EPYC, Intel Xeon)."]}